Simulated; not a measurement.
{"formula": "AgZnPO4", "space_group": "P2_1/c", "property": "point defect", "of": {"defect": "Cl on O's site", "site": ["O", "4e", 0.0709, 0.1221, 0.1905]}, "method": {"name": "HSE06 supercell at one k-point, with the atoms held where r²SCAN left them after a search in PBEsol, and corrected for its size", "program": "VASP 6.6.1, with our DFT code for the band gap and the permittivities, and pydefect 0.10.1 for the correction"}, "notes": ["Only the nearest neighbours are listed, so longer bonds may be left out.", "The remaining notes are on the crystal's structure and ground state.", "r²SCAN puts Cu's and Ag's filled d levels too high, so such a compound's gap is typically 0.8 to 1.5 eV too narrow, and can close."], "caution": "Some of these results are doubtful; see the notes after them.", "structure": {"cell": {"a": 5.119, "b": 10.447, "c": 8.871, "beta": 124.08}, "sites": [["Ag", "4e", 0.1705, 0.1058, 0.4843], ["Zn", "4e", 0.3429, 0.6579, 0.5262], ["P", "4e", 0.3853, 0.1059, 0.2066], ["O", "4e", 0.0709, 0.1221, 0.1905], ["O", "4e", 0.3509, 0.671, 0.1155], ["O", "4e", 0.351, 0.1645, 0.0377], ["O", "4e", 0.4771, 0.5371, 0.7237]], "relaxed_in": "r²SCAN", "starting_structure": "a measured one from the Crystallography Open Database"}, "values": {"host_band_gap_eV": 3.59, "stable_charges": [1, -1], "transition_levels": [{"charges": "+1/-1", "above_valence_band_eV": 2.85, "below_conduction_band_eV": 0.74}]}, "ground_state": {"method": "r²SCAN", "program": "our DFT code", "energy_above_hull_meV_per_atom": 0, "magnetic_order": "none"}, "notes_on_the_results": {"notes": ["Charges from +1 to −1 were calculated, in a supercell of 112 atoms whose images lie 12.5 Å apart. There, at one mean-value k-point, away from Γ, VASP relaxed 13 defect structures with PBEsol, and then, with r²SCAN, the best at each charge that the defect held. A relaxation stops, often at its first step in the second functional, once it is predicted to gain under 4 meV more in the first or 8 meV in the second, and that gain is counted. One that runs out of steps may have up to 50 meV left. The size correction (after Kumagai and Oba) uses a static permittivity of 5.9 to 7.4 by axis. Of three sites it is on the one that is lowest at a charge of +1, by 0.01 and 0.02 eV in PBEsol. Its other charges were started only there, and on another site its levels may differ. Of the four sites that O has, only three were calculated.", "VASP then ran HSE06 on three of the defect's structures and on the perfect cell, with the atoms held. Those are the states that were stable in r²SCAN or might become so, and the hybrid hasn't tested any other charge. The valence-band top is the perfect cell's highest level, moved by r²SCAN's step from its k-point to the true top, and the gap of 3.6 eV is HSE06's by our DFT code.", "As the Fermi level rises through the gap, the defect's charge goes from +1 to −1. (+1/−1) lies 2.85 eV above the valence-band top and 0.74 eV below the conduction-band bottom. It takes more than one electron at once (negative U), and there the charge 0 lies 0.47 eV higher.", "Counting from the valence-band top, the study from r²SCAN's energies, in the same gap, has (+1/−1) at 2.70 eV.", "At a charge of +1, it has 1 P at 2.11 Å, 1 Zn at 2.42 Å and 1 Ag at 2.83 Å, where O had 1 P at 1.54 Å, 1 Zn at 1.94 Å and 1 Ag at 2.37 Å, and lies 0.4 Å off the site, and one Ag atom has moved 0.8 Å away from the defect's site. At a charge of −1, it has 2 Zn at 2.31 to 2.73 Å and 1 Ag at 2.57 Å, where O had 1 P at 1.54 Å, 1 Zn at 1.94 Å and 1 Ag at 2.37 Å (of which 1 P is now 3.43 Å away), and lies 1.6 Å off the site, and one P atom has moved 1.0 Å away from the defect's site.", "HSE06 often makes so wide a gap too narrow, by a few tenths of an eV or, in the widest, by over 2 eV, so levels may lie further from one edge or both than is given, and one just inside the true gap may be missed.", "The remaining notes are on the crystal's structure and ground state.", "An estimate puts this formula's other structure higher. It rests on a stored DFT result in our DFT code's r²SCAN+rVV10, shifted by a fit to the scale of our DFT code's r²SCAN. Only the shift depends on a structure that a learned potential relaxed."], "on_the_method": {"known_error": "Twenty donors' levels were 0.13 eV from measured ones on average, but the eight deeper than 0.1 eV were 0.3 off and the worst 1.2."}}, "run_times": {"this_property": ["Our DFT code, r²SCAN single point (28 atoms, 36 k-points): 16 s on 4 vCPUs (Intel Xeon Platinum 8488C).", "Our DFT code, HSE06 single point with band energies (28 atoms, 45 k-points, bands at 3 k-points): 7.2 min on 16 vCPUs (Intel Xeon).", "Our DFT code, r²SCAN single point with band energies (28 atoms, 72 k-points, bands at 4 k-points): 6 s on 16 vCPUs (AMD EPYC).", "Our DFT code, r²SCAN DFPT Γ-point phonons, permittivity and Born charges with their ground state (28 atoms, 54 k-points, further k-points of its own for the field's response): 3.5 min on 16 vCPUs (AMD EPYC).", "pydefect, finite-size charge corrections, 14 runs: 2 to 4 s each on 4 vCPUs, summing to 40 s.", "Its runs, timed or not, include those on the perfect crystal, and the semilocal search for the defect's structures."]}}